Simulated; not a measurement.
{"formula": "Cs2VCl4F2", "space_group": "C2/m", "property": "refractive index and optical absorption", "method": {"name": "r²SCAN+U+rVV10 by independent particles, moved to HSE06's gap, without excitons, local fields, phonons or spin–orbit coupling", "program": "dft", "known_error": "We have no test on magnets, and in our tests on 54 other crystals with direct gaps over 1.2 eV, it missed the refractive index measured below the gap by 3% on average."}, "notes": ["In a magnet one shift for all transitions is crude, and those within an ion's own shell, which colour many such crystals, are missing.", "The onsets share the error of HSE06's gap. In our tests on 44 magnetic insulators of 3d metals, HSE06 missed the measured gap, mostly an edge of absorption, by 0.7 eV on average, and was usually too wide.", "The remaining notes are on the crystal's structure and ground state.", "In our tests on five chlorides and bromides, the gap in r²SCAN with a U was up to 1.5 eV too narrow. We have tested no fluoride, whose gap may be several eV too narrow.", "r²SCAN+U+rVV10 can choose the wrong magnetic order, or give one to a crystal that really has none.", "A U can give moments to a compound with one d electron that really has none, as it does the metal SrVO₃, and VO₂, whose ions really pair."], "values": {"refractive_index_at_long_wavelengths": 1.71, "electronic_permittivity": 2.93, "refractive_index_at_589_nm": 1.75, "refractive_index_at_589_nm_by_polarisation": {"nearly perpendicular to the bc plane": 1.69, "along b": 1.78, "at 5° from c": 1.78}, "birefringence_at_long_wavelengths": 0.075, "birefringence_at_589_nm": 0.094, "abbe_number": 25, "onset_of_direct_absorption_at_1_per_μm_eV": 4.0, "onset_above_band_gap_eV": 0.94, "onset_of_direct_absorption_at_10_per_μm_eV": 4.13, "direct_absorption_at_589_nm_per_μm": 0, "efficiency_of_an_ideal_solar_cell_0.5_μm_thick_by_direct_absorption_percent": 0.5}, "structure": {"cell": {"a": 12.121, "b": 7.087, "c": 7.148, "beta": 126.51}, "sites": [["Cs", "4i", 0.2492, 0, 0.7784], ["V", "2a", 0, 0, 0], ["Cl", "8j", 0.0186, 0.2346, 0.2507], ["F", "4i", 0.1816, 0, 0.1536]], "relaxed_in": "r²SCAN+U+rVV10 (U = 1 eV on V)", "starting_structure": "a calculated one, made by putting other elements into a structure from the Materials Project or the Crystallography Open Database and relaxing it with the learned potential PET-OMat"}, "ground_state": {"method": "r²SCAN+U+rVV10", "program": "dft", "energy_above_hull_meV_per_atom": 0, "magnetic_order": "antiferromagnetic"}, "notes_on_the_results": {"notes": ["Every transition is moved up by 1.41 eV, which makes the least direct gap 3.06 eV, as in HSE06. That is also its band gap.", "The transition across r²SCAN+U+rVV10's least direct gap is forbidden or nearly so: its Kane energy 2|p|²/m is under 0.01 eV. No transition at that point up to 3.0 eV higher has a mean Kane energy of 1 eV.", "Direct absorption that is under 1 per μm, but can still matter in a thick piece, begins at the least direct gap of 3.06 eV.", "Some polarisation reaches 1 per μm at 3.72 eV, and at 4.05 eV all of them do, a spread of 0.33 eV. The first polarisation lies at 8° from a and the last at 11° from a, 18° apart. In between, the strongest absorption falls back to 1.1 per μm, at 3.86 eV.", "Up to 10 eV, the mean ε₂, smoothed by 0.1 eV, has 5 peaks, of which the lowest in energy and the most prominent are 0.98 at 4.2 eV, 2.4 at 5.8 eV, 3.5 at 7.0 eV and 1.9 at 7.8 eV.", "Sunlight (AM1.5G) offers 1.6 mA/cm² above the band gap of 3.06 eV, of which a film 500 nm thick on a mirror, with no reflection at its front, absorbs 0.2. With only the radiative loss of a perfect absorber with that gap, a film's efficiency would be 0.5%."]}, "run_times": {"this_property": ["HSE06 single point with band energies (18 atoms, 18 k-points, bands at 7 k-points, spin-polarised): 92 s on 16 vCPUs (Intel Xeon).", "r²SCAN+U+rVV10 single point with independent-particle optics (18 atoms, 90 k-points, 171 bands, k·p interpolation between the k-points, spin-polarised): 68 s on 16 vCPUs (AMD EPYC).", "r²SCAN+U+rVV10 single point with independent-particle optics (18 atoms, 90 k-points, 1 k-point for the optics, 43 empty bands, spin-polarised): 38 s on 16 vCPUs (AMD EPYC).", "Together these used 53 vCPU-minutes."]}}